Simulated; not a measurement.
{"formula": "BaPt3In2", "space_group": "P6/mmm", "property": "plasma frequency and Fermi velocity", "method": {"name": "r²SCAN", "program": "The DFT code and BoltzTraP2 26.3.1", "known_error": "In our tests on 28 metals, its plasma frequencies missed the measured ones by 13% in the median and were mostly too high, most of all in the magnets Fe and FeSn, at 1.7 and 2.6 times the measured."}, "notes": ["BoltzTraP2 interpolated the bands from 360 irreducible k-points. The sums over the Fermi surface are at 300 K, without spin–orbit coupling. The plasma frequency is Drude's, unscreened. All electrons are taken to have one mean free path λ, which isn't calculated. Correlations that make electrons heavier are left out."], "values": {"plasma_frequency_eV": 5.14, "rms_fermi_velocity_1e5_m_per_s": 8.9, "resistivity_times_mean_free_path_1e-16_ohm_m2": 17.5, "lowest_plasma_frequency_eV": 3.17, "highest_plasma_frequency_eV": 7.68, "resistivity_times_mean_free_path_along_best_axis_1e-16_ohm_m2": 8.58, "resistivity_times_mean_free_path_along_worst_axis_1e-16_ohm_m2": 36.5}, "structure": {"cell": {"a": 5.934, "c": 4.273}, "sites": [["Ba", "1a", 0, 0, 0], ["Pt", "3g", 0.5, 0, 0.5], ["In", "2c", "1/3", "2/3", 0]], "relaxed_in": "r²SCAN", "starting_structure": "a calculated one from the Alexandria database"}, "ground_state": {"method": "r²SCAN", "program": "dft", "energy_above_hull_meV_per_atom": 6, "magnetic_order": "none"}, "notes_on_the_results": {"notes": ["The plasma frequency is 3.17 eV in the ab plane and 7.68 along c, with a root mean square of 5.14. On their own k-mesh, these sums have 0.28 states per eV and atom at the Fermi level.", "The resistivity times λ is 36.5 × 10⁻¹⁶ Ω m² in the ab plane and 8.58 along c, with a harmonic mean of 17.5."]}, "run_times": {"this_property": ["r²SCAN single point with band energies, 2 runs (6 atoms, 441 k-points): 13 s (bands at 128 k-points) and 14 s (bands at 60 k-points) on 4 vCPUs (AMD EPYC).", "r²SCAN single point with band energies, 3 runs (6 atoms, 441 k-points): from 8 s (bands at 360 k-points) to 11 s (bands at 320 k-points) on 16 vCPUs (AMD EPYC), summing to 30 s.", "BoltzTraP2, band interpolation and Boltzmann transport, 3 runs (6 atoms, 6 bands): from 10 s (128 irreducible k-points) to 16 s (360 irreducible k-points) on 4 vCPUs (AMD EPYC), summing to 38 s.", "Together these used 12 vCPU-minutes."]}}